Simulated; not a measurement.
{"formula": "Sr2IrPd3Sn4", "space_group": "P-4m2", "property": "barrier to an atom's migration", "of": {"atom": "Sr", "mechanism": "vacancy", "path": "the easiest"}, "method": {"name": "r²SCAN in a supercell, on paths from nudged elastic bands in the learned potential PET-MAD", "program": "The DFT code, with UPET 0.3.1 and ASE 3.30 for the paths", "known_error": ""}, "notes": ["The barrier is the least energy, above the lowest form of one isolated vacancy, at which the hops that were found join into an endless path. The energy to make the vacancy, its binding to other defects, and zero-point motion are left out.", "The supercell has 80 atoms and repeats every 12.8 Å, with the crystal's lattice held. The vacancy is neutral, since the crystal is a metal.", "The potential's own figures and the size corrections come from structures that the learned potential PET-MAD relaxed and DFT didn't. The potential was trained on r²SCAN.", "Only hops between Sr's own sites were tried, though in an alloy a path through another element's may be lower.", "Each energy has its own size correction, for the strain between the defect and its periodic copies, which the potential finds in a cell of 320 atoms.", "The search follows a limited number of forms and hops, and can miss a lower path.", "Fixed settings of the search for hops, unless a run says otherwise: BFGS relaxes the defect's forms to 0.015 eV/Å or for 150 steps, whichever comes first. Each hop is first relaxed halfway along, in up to 5 of the roomiest ways past the atoms in between. Only hops that may bear on a barrier, and a few more, get a band, by one of those ways. Another way gets one only if its middle lies below that band's top, so a lower way can be missed. A band starts with 5 to 9 images between its ends, and has springs of 1 eV/Å² and the improved tangent. FIRE moves it to 0.3 eV/Å or for 25 steps, and then, with its top image climbing and looser limits for the others, to 0.04 eV/Å or for 80 steps. A band that passes a resting place is split there. A top image that hasn't settled is then moved on its own, by BFGS. A hop is given up if its ends relax to other places, if over 0.12 eV/Å is left on its top image, or if an atom jumps over 2.2 Å between images. In a larger cell BFGS relaxes each form and saddle to 0.01 eV/Å or for 110 steps, with a saddle kept from moving along its unstable mode, or along its band if none is found. It counts as lost there if its fastest atom's distance to one of its 4 nearest neighbours changes by over 0.3 Å. Any band still running 120 minutes into the search is stopped, and so is any relaxation at 180 minutes.", "Fixed settings of the denser bands in PET-MAD: up to 12 hops that still have no saddle, and may decide the easiest path or the barrier that was asked for, get such bands from two starts, and keep the lower. Those have 7 to 35 images between their ends, whatever number the run has set, and springs of 5 eV/Å². FIRE moves them whole for up to 250 steps, and only then do their top images climb, by BFGS. They are given up 220 minutes into the search, and in this potential the search's other two limits on time are 180 minutes longer than usual.", "Fixed settings of DFT's correction of a hop: it takes up to 10 quasi-Newton steps, which start from the potential's force constants and move no atom over 0.2 Å. They end once the next is predicted to change the energy by under 0.02 eV, or 0.06 after the last that is allowed, and that change is added. A saddle whose first forces reach 0.15 eV/Å (rms) is also tested by a step off it, if any step is left.", "The values leave out spin–orbit coupling."], "values": {"barrier_eV": 2.54, "path_crosses_the_crystal": "along a, or along a like direction in a separate row", "hops_calculated_in_DFT": [{"between": "two Sr sites", "length_Å": 4.54, "direction": "along a", "saddle_above_the_lowest_form_eV": 2.54}, {"between": "two Sr sites", "length_Å": 4.54, "direction": "along a", "saddle_above_the_lowest_form_eV": 2.7}], "neighbours_of_the_moving_atom": {"at_the_limiting_saddle": "2 Pd at 2.85 Å and 1 Ir at 2.87 Å", "nearest_other_atom_there": "Sn at 3.05 Å", "nearest_Pd_there_had_they_not_moved": "2.64 Å", "nearest_Pd_when_it_is_on_its_lattice_site": "6 at 3.47 to 3.55 Å"}, "size_correction_in_the_barrier_eV": -0.25, "by_the_learned_potential_alone": {"barrier_eV": 2.58, "energies_along_the_limiting_hop_without_size_correction_eV": [0.01, 0.15, 0.61, 1.55, 2.43, 2.82, 2.45, 1.6, 0.64, 0.16, 0.01], "limiting_hop_bows_by_Å": 0.0}}, "structure": {"cell": {"a": 4.541, "c": 11.115}, "sites": [["Sr", "2g", 0, 0.5, 0.2455], ["Ir", "1a", 0, 0, 0], ["Pd", "1b", 0.5, 0.5, 0], ["Pd", "2g", 0, 0.5, 0.6357], ["Sn", "1c", 0.5, 0.5, 0.5], ["Sn", "1d", 0, 0, 0.5], ["Sn", "2g", 0, 0.5, 0.8766]], "relaxed_in": "r²SCAN", "starting_structure": "a calculated one from the Alexandria database"}, "ground_state": {"method": "r²SCAN", "program": "dft", "energy_above_hull_meV_per_atom": 18, "magnetic_order": "none"}, "notes_on_the_results": {"notes": ["On the potential's vacancy and saddle, r²SCAN found forces of 0.07 eV/Å (rms). Relaxing them in r²SCAN moved atoms by up to 0.18 Å. That took 2 steps for the vacancy and 1 step for the saddle.", "Of 7 candidate hops, the potential has a finished band for 4. The search dropped 2 of the 7 beforehand, for lying over about 5 eV halfway or for sliding to another resting place. With no correction for the cell's size, it has the limiting hop's top at 2.82 eV. The lowest hop that this calculation left to the potential is one of 6.42 Å along ⟨110⟩, with its top at 4.04 eV by a path that bows 3.4 Å. Those with no finished band include one of 9.14 Å, whose roughly relaxed middle lies at 3.78 eV (though its saddle is probably over 4.57).", "By the potential alone, on structures that it relaxed and with its size corrections, joining hops into one network in the ab plane takes 0.13 eV more than its own easiest path.", "Joining hops into one network in all three directions takes 7.28 eV without a size correction, by a calculation that rests partly on structures which only the potential relaxed. As the potential relaxes it, the path of the 7.28 eV hop bows 3.0 Å, so there may be other ways between its ends, which weren't followed.", "In the supercell the potential has 2.82 eV for the saddle that limits its own easiest path, and on the same structures, with no atom moved, a second potential, PET-OMat, has 2.71 eV."]}, "run_times": {"this_property": ["The learned potential PET-MAD, relaxations and nudged elastic bands for a vacancy's hops, then single points of the smaller cell in PET-OMat (79 atoms, at least 4 paths, minima and saddles relaxed again with 319 atoms): 2.9 h on 16 vCPUs (AMD EPYC).", "The learned potential PET-MAD, finite-difference Hessian to precondition DFT's steps, 3 runs (79 atoms): 51 to 62 s each on 4 vCPUs (AMD EPYC), summing to 2.9 min.", "r²SCAN single point, 7 runs (79 atoms, 32 k-points): 1.8 to 5.4 min each on 16 vCPUs, summing to 29 min.", "Together these used 55 vCPU-hours."]}}